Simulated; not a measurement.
{"material": "amorphous Mg₀.₉Hf₀.₁O₁.₁ on monolayer WSe₂", "family": "amorphous insulators on monolayer channels", "design": {"channel": "WSe2", "host": "Mg", "guest": "Hf", "share": 0.1, "nitrogen": 0}, "what": "one periodic stack of amorphous Mg₀.₉Hf₀.₁O₁.₁ and monolayer WSe₂, with two interfaces", "formula": "Hf7Mg64W12H8O82Se24", "method": "A stack is periodic, with one perfect trigonal prismatic sheet of 12 formula units between the two faces of a film of the insulator. The film was melted and quenched alone by the learned potential PET-MAD, with every mass set to 25 u, and four hydrogens on each face, which extra anions balance (two H₂O in an oxide). Restraints kept it within 21 Å, the anions apart, and each hydrogen on an anion near its face. That potential, with D3's dispersion, laid the sheet on the film and set the stack's height. Then r²SCAN+rVV10 relaxed its atoms for up to about eight steps at Γ, and r²SCAN at one other k-point lined up the sheet and the film's middle by the potentials at their atoms. The insulator's edges are medians over 6 cells of the glass alone, which PET-MAD quenched and r²SCAN relaxed. They are from PBE0 with 1/ε∞ of exact exchange, in one snapshot of PET-MAD's zero-point and 300 K vibrations. The sheet is cut from the 2H crystal, as r²SCAN+rVV10 relaxes that. Its edges are the free sheet's in HSE06, each moved as spin–orbit coupling moves r²SCAN's. The code is our DFT code, but for the crystal, the spin–orbit shifts and the glass's ε∞, which are VASP's.", "check_against_measurements": {"summary": "This method failed its check, against 20 barriers for holes by photoemission on MoS₂ and WS₂ of one or more layers. A change of insulator was 1.31 eV off (root mean square), where 0.5 was allowed and predicting no change gives 1.28. The values were 1.0 eV off, and the worst, one each of TiO₂ and ZnO, 2.5 eV. Three changes of channel on silica were 0.95 eV off, against 0.57. Six conduction edges by internal photoemission were from 0.4 eV too low to 1.4 eV too high. These figures are from before hydrogen was tethered to the anions in the melt. The channel's gap, which the barrier for electrons subtracts, is unchecked, as are the density, the permittivity and the bonds.", "properties": {}}, "caveats": ["The barriers rest on the dipoles of the film's faces, which the potential and the assumed amount of hydrogen set, and the standard errors leave that out. The potential feels no long-range field, and nothing keeps a film unpolarised. So a stack's barriers are for the film's middle, between faces whose own can differ by 2 eV. An insulator that is grown on a sheet may meet it quite differently, and its screening of the sheet's gap isn't included.", "A stack has a gap if r²SCAN gives it over 0.3 eV at its one k-point. The others are averaged in, and the mean is unsound if they are the majority.", "By our own rule, a cell is partly crystallised if its cations' strongest Bragg peak is over half a perfect crystal's. Glassy ones have 0.15 to 0.4 of it, and some lie between.", "The hybrid's gaps of these glasses can miss those of real films by about 2 eV either way. Silica's is 9.9 eV against a measured 8.9 (Afanas'ev and Stesmans, 2000).", "The quick quench leaves defects in some films, such as molecules of water, or silicon with under four anions."], "this_stack": {"electron_barrier_ev": 2.549, "hole_barrier_ev": 1.541, "r2scan_gap_at_one_k_point_ev": 1.727}, "mean_of_all_stacks": {"electron_barrier_ev": 2.416, "hole_barrier_ev": 1.674, "percent_with_a_gap": 100.0}, "partly_crystallised": false, "strongest_bragg_peak_of_the_cations": 0.141, "closest_pair_across_without_hydrogen": {"atoms": "Se–O", "angstrom": 3.16}, "hydrogens_on_no_anion": 0, "oxygens_with_two_or_more_hydrogens": 0, "quench_ps": 15.6, "structure_from_learned_potential": {"lattice_angstrom": [[11.424, 0.0, 0.0], [-5.712, 9.894, 0.0], [0.0, 0.0, 26.475]], "sites_fractional": [["W", 0.1619, 0.6702, 0.0718], ["Se", 0.8269, 0.3369, 0.0081], ["Se", 0.8297, 0.3374, 0.1313], ["W", 0.3282, 0.0032, 0.072], ["Se", 0.9953, 0.6725, 0.0104], ["Se", 0.9946, 0.6695, 0.1348], ["W", 0.1598, 0.1693, 0.0716], ["Se", 0.8272, 0.8353, 0.0093], ["Se", 0.8272, 0.8369, 0.1354], ["W", 0.3264, 0.5018, 0.0716], ["Se", 0.9936, 0.1672, 0.0079], ["Se", 0.9935, 0.17, 0.1342], ["W", 0.4942, 0.837, 0.0717], ["Se", 0.1615, 0.5037, 0.0084], ["Se", 0.1581, 0.4998, 0.1333], ["W", 0.4937, 0.3357, 0.0722], ["Se", 0.1609, 0.0025, 0.0093], ["Se", 0.1618, 0.0039, 0.1345], ["W", 0.661, 0.6698, 0.0725], ["Se", 0.3277, 0.3357, 0.0089], ["Se", 0.3262, 0.3355, 0.1346], ["W", 0.8273, 0.0026, 0.0716], ["Se", 0.4946, 0.6692, 0.0093], ["Se", 0.4918, 0.6691, 0.1344], ["W", 0.6601, 0.1681, 0.0708], ["Se", 0.328, 0.8367, 0.0088], ["Se", 0.3278, 0.8367, 0.1347], ["W", 0.8273, 0.5047, 0.0715], ["Se", 0.4936, 0.1697, 0.0087], ["Se", 0.4961, 0.1697, 0.1345], ["W", 0.9939, 0.8374, 0.0726], ["Se", 0.6599, 0.5029, 0.0095], ["Se", 0.6607, 0.5022, 0.1348], ["W", 0.9946, 0.3345, 0.07], ["Se", 0.6609, 0.0018, 0.0083], ["Se", 0.661, 0.0034, 0.1343], ["O", 0.6182, 0.8335, 0.6675], ["O", 0.7377, 0.686, 0.7125], ["O", 0.0403, 0.948, 0.7811], ["Mg", 0.5324, 0.4723, 0.2836], ["O", 0.0768, 0.7276, 0.4285], ["Mg", 0.8082, 0.6535, 0.6488], ["O", 0.0272, 0.0008, 0.3707], ["Mg", 0.7127, 0.2505, 0.3817], ["Mg", 0.7849, 0.5462, 0.3501], ["O", 0.7839, 0.1253, 0.636], ["Mg", 0.0396, 0.3463, 0.7714], ["O", 0.1854, 0.3373, 0.3973], ["O", 0.6682, 0.3928, 0.8124], ["Mg", 0.3287, 0.0019, 0.5674], ["O", 0.3319, 0.4574, 0.2824], ["O", 0.2372, 0.504, 0.773], ["Hf", 0.5859, 0.7265, 0.7364], ["O", 0.8467, 0.7423, 0.3265], ["Mg", 0.8174, 0.1509, 0.2982], ["Mg", 0.6677, 0.9986, 0.7914], ["Mg", 0.1622, 0.4734, 0.2806], ["O", 0.4091, 0.612, 0.4334], ["Mg", 0.0148, 0.8223, 0.3812], ["Hf", 0.8044, 0.9494, 0.6398], ["Mg", 0.6441, 0.7116, 0.5667], ["Mg", 0.5064, 0.8081, 0.4146], ["O", 0.2068, 0.9477, 0.6424], ["O", 0.6931, 0.8344, 0.3989], ["O", 0.1595, 0.7247, 0.7382], ["Mg", 0.3889, 0.6838, 0.5054], ["O", 0.7106, 0.3254, 0.6159], ["O", 0.6204, 0.3725, 0.5201], ["Mg", 0.2024, 0.302, 0.5643], ["O", 0.7623, 0.5678, 0.4218], ["Mg", 0.4943, 0.229, 0.7876], ["O", 0.8399, 0.1638, 0.7745], ["O", 0.2792, 0.244, 0.5119], ["Mg", 0.2381, 0.5601, 0.5861], ["O", 0.2249, 0.454, 0.5211], ["O", 0.9512, 0.6055, 0.6642], ["O", 0.7423, 0.9198, 0.5669], ["Mg", 0.492, 0.3228, 0.3743], ["O", 0.6307, 0.3825, 0.3199], ["Mg", 0.2911, 0.6965, 0.7764], ["O", 0.1865, 0.5572, 0.3506], ["O", 0.4312, 0.0654, 0.5015], ["O", 0.4314, 0.5665, 0.6987], ["O", 0.5549, 0.5731, 0.7851], ["Mg", 0.8724, 0.014, 0.3935], ["Mg", 0.7692, 0.2902, 0.7899], ["Mg", 0.4048, 0.4092, 0.74], ["O", 0.8151, 0.3591, 0.7169], ["Mg", 0.2585, 0.0171, 0.3037], ["Mg", 0.3455, 0.5179, 0.3642], ["Mg", 0.431, 0.6538, 0.2551], ["Mg", 0.9222, 0.5373, 0.4353], ["O", 0.7621, 0.1774, 0.5212], ["O", 0.5124, 0.7886, 0.3091], ["Mg", 0.2969, 0.4111, 0.4618], ["O", 0.2644, 0.0945, 0.4357], ["O", 0.0429, 0.3607, 0.6934], ["Mg", 0.4552, 0.8023, 0.6227], ["Mg", 0.5502, 0.4618, 0.8415], ["O", 0.146, 0.8428, 0.3303], ["Mg", 0.8587, 0.1997, 0.702], ["O", 0.042, 0.1344, 0.5949], ["O", 0.2524, 0.409, 0.6261], ["O", 0.3263, 0.0579, 0.7558], ["O", 0.0991, 0.2218, 0.7969], ["Mg", 0.575, 0.3697, 0.5909], ["Mg", 0.1071, 0.2325, 0.6648], ["O", 0.4771, 0.9622, 0.5873], ["O", 0.8802, 0.4385, 0.3691], ["O", 0.5865, 0.1173, 0.7941], ["O", 0.5141, 0.1019, 0.6843], ["O", 0.2091, 0.7445, 0.8361], ["Mg", 0.123, 0.0585, 0.4882], ["Mg", 0.4498, 0.532, 0.6288], ["Mg", 0.0707, 0.4913, 0.5138], ["O", 0.8953, 0.6515, 0.7847], ["O", 0.9774, 0.3882, 0.5769], ["O", 0.5424, 0.2122, 0.4167], ["O", 0.9601, 0.4475, 0.8051], ["O", 0.1363, 0.0637, 0.2583], ["O", 0.9887, 0.3965, 0.452], ["O", 0.7007, 0.5726, 0.8846], ["Mg", 0.1477, 0.7479, 0.6651], ["O", 0.6106, 0.6552, 0.2512], ["O", 0.9367, 0.0697, 0.6956], ["O", 0.2532, 0.2244, 0.705], ["O", 0.8155, 0.9714, 0.305], ["Mg", 0.8622, 0.7974, 0.7674], ["O", 0.4839, 0.8342, 0.7629], ["Mg", 0.6895, 0.5213, 0.7544], ["Mg", 0.2355, 0.5139, 0.691], ["O", 0.3284, 0.2066, 0.3325], ["Mg", 0.288, 0.2651, 0.2679], ["O", 0.2155, 0.6804, 0.5295], ["Mg", 0.3858, 0.0174, 0.4272], ["Mg", 0.0932, 0.5422, 0.8578], ["O", 0.5346, 0.3501, 0.72], ["O", 0.7366, 0.2217, 0.2392], ["Mg", 0.9183, 0.4235, 0.644], ["Mg", 0.1098, 0.8212, 0.7863], ["O", 0.3757, 0.311, 0.8124], ["Hf", 0.6798, 0.7745, 0.3267], ["O", 0.2565, 0.6322, 0.238], ["Mg", 0.614, 0.1164, 0.6214], ["O", 0.9138, 0.5548, 0.5112], ["Mg", 0.9383, 0.0584, 0.7717], ["O", 0.7487, 0.8825, 0.7784], ["O", 0.9607, 0.5513, 0.8987], ["Mg", 0.8931, 0.1826, 0.5738], ["O", 0.4172, 0.0322, 0.273], ["O", 0.5513, 0.5709, 0.3499], ["Hf", 0.4461, 0.2472, 0.481], ["Mg", 0.0623, 0.9599, 0.5981], ["O", 0.4516, 0.6624, 0.5771], ["Mg", 0.7963, 0.3624, 0.5437], ["O", 0.1325, 0.9259, 0.5355], ["O", 0.6276, 0.5555, 0.6091], ["Mg", 0.194, 0.1681, 0.3848], ["Mg", 0.7414, 0.8871, 0.4911], ["Mg", 0.4866, 0.9452, 0.32], ["Mg", 0.5711, 0.0162, 0.5208], ["O", 0.5522, 0.8656, 0.4834], ["Mg", 0.9661, 0.5556, 0.7404], ["Mg", 0.7479, 0.5633, 0.4959], ["O", 0.2142, 0.4753, 0.8807], ["Mg", 0.0959, 0.7477, 0.5051], ["O", 0.6834, 0.6903, 0.4976], ["O", 0.4676, 0.3077, 0.241], ["Hf", 0.5698, 0.2194, 0.2702], ["Mg", 0.5967, 0.6044, 0.4279], ["Mg", 0.2471, 0.3792, 0.8266], ["Hf", 0.3409, 0.1218, 0.6768], ["O", 0.2651, 0.6725, 0.6473], ["Mg", 0.2035, 0.133, 0.7763], ["O", 0.4566, 0.3975, 0.4354], ["Hf", 0.0256, 0.375, 0.376], ["Mg", 0.203, 0.737, 0.3715], ["O", 0.4091, 0.2001, 0.6077], ["Mg", 0.9706, 0.9397, 0.3014], ["Mg", 0.8342, 0.5371, 0.847], ["O", 0.8513, 0.1783, 0.3909], ["O", 0.0044, 0.3079, 0.303], ["O", 0.3952, 0.8803, 0.3865], ["Mg", 0.6466, 0.2982, 0.6867], ["O", 0.886, 0.8339, 0.6228], ["Mg", 0.4536, 0.9902, 0.7463], ["O", 0.9271, 0.0467, 0.4693], ["Mg", 0.8836, 0.1976, 0.4651], ["O", 0.6426, 0.1311, 0.3244], ["H", 0.7798, 0.2623, 0.2076], ["H", 0.1303, 0.036, 0.2233], ["H", 0.6672, 0.6822, 0.2217], ["H", 0.2336, 0.7009, 0.2323], ["H", 0.717, 0.6398, 0.9094], ["H", 0.2575, 0.7937, 0.8656], ["H", 0.2089, 0.4555, 0.9162], ["H", 0.9643, 0.5908, 0.9309]]}, "structure_after_r2scan": {"lattice_angstrom": [[11.424, 0.0, 0.0], [-5.712, 9.894, 0.0], [0.0, 0.0, 26.475]], "sites_fractional": [["W", 0.0815, 0.6685, 0.0669], ["Se", 0.7483, 0.3362, 0.0028], ["Se", 0.7474, 0.3379, 0.1282], ["W", 0.2487, 0.002, 0.0666], ["Se", 0.9153, 0.6704, 0.0038], ["Se", 0.914, 0.6684, 0.1297], ["W", 0.0812, 0.1691, 0.0672], ["Se", 0.7484, 0.8358, 0.0036], ["Se", 0.7483, 0.8358, 0.1297], ["W", 0.2483, 0.5022, 0.0679], ["Se", 0.9152, 0.169, 0.0036], ["Se", 0.9143, 0.1693, 0.13], ["W", 0.4155, 0.8359, 0.0671], ["Se", 0.0828, 0.5021, 0.0042], ["Se", 0.0802, 0.5015, 0.1302], ["W", 0.4149, 0.335, 0.0673], ["Se", 0.0818, 0.0029, 0.0038], ["Se", 0.0818, 0.0019, 0.1296], ["W", 0.5819, 0.6683, 0.0665], ["Se", 0.2482, 0.3357, 0.0046], ["Se", 0.2484, 0.3349, 0.1309], ["W", 0.7481, 0.0027, 0.0668], ["Se", 0.4143, 0.6683, 0.0041], ["Se", 0.4174, 0.6697, 0.13], ["W", 0.581, 0.1686, 0.0663], ["Se", 0.2485, 0.835, 0.0037], ["Se", 0.2483, 0.8353, 0.1301], ["W", 0.7474, 0.5034, 0.0657], ["Se", 0.4144, 0.169, 0.0035], ["Se", 0.4149, 0.1678, 0.13], ["W", 0.9149, 0.8358, 0.0668], ["Se", 0.5792, 0.5009, 0.0033], ["Se", 0.5818, 0.5019, 0.1299], ["W", 0.915, 0.3359, 0.0664], ["Se", 0.5814, 0.0019, 0.0035], ["Se", 0.5819, 0.0032, 0.1301], ["O", 0.6354, 0.8305, 0.6693], ["O", 0.754, 0.685, 0.7144], ["O", 0.062, 0.953, 0.7831], ["Mg", 0.5474, 0.4712, 0.2827], ["O", 0.0953, 0.7261, 0.4285], ["Mg", 0.8258, 0.6532, 0.6512], ["O", 0.0412, 0.9972, 0.3698], ["Mg", 0.7295, 0.247, 0.3825], ["Mg", 0.8006, 0.544, 0.3501], ["O", 0.8022, 0.125, 0.6379], ["Mg", 0.0533, 0.3482, 0.7744], ["O", 0.201, 0.3338, 0.3977], ["O", 0.6819, 0.3865, 0.8174], ["Mg", 0.3455, 0.9999, 0.5689], ["O", 0.3451, 0.4511, 0.281], ["O", 0.2484, 0.5096, 0.7769], ["Hf", 0.6062, 0.7253, 0.7387], ["O", 0.8582, 0.7377, 0.3249], ["Mg", 0.8334, 0.1458, 0.2992], ["Mg", 0.6868, 0.9975, 0.7932], ["Mg", 0.1752, 0.4654, 0.2807], ["O", 0.4252, 0.6103, 0.4343], ["Mg", 0.0321, 0.8201, 0.3812], ["Hf", 0.8218, 0.9482, 0.6421], ["Mg", 0.6611, 0.7099, 0.5685], ["Mg", 0.5222, 0.8068, 0.4163], ["O", 0.2265, 0.9492, 0.6443], ["O", 0.7063, 0.832, 0.3974], ["O", 0.1779, 0.7316, 0.7399], ["Mg", 0.406, 0.6806, 0.5071], ["O", 0.7274, 0.3249, 0.6173], ["O", 0.6377, 0.3725, 0.521], ["Mg", 0.2241, 0.3017, 0.5661], ["O", 0.7803, 0.5694, 0.4217], ["Mg", 0.5111, 0.2259, 0.7916], ["O", 0.8579, 0.1645, 0.777], ["O", 0.2987, 0.2428, 0.5126], ["Mg", 0.2549, 0.5588, 0.5881], ["O", 0.2435, 0.4527, 0.5226], ["O", 0.9695, 0.6061, 0.6661], ["O", 0.7612, 0.9186, 0.5691], ["Mg", 0.5072, 0.3193, 0.3744], ["O", 0.6456, 0.381, 0.3195], ["Mg", 0.3125, 0.7024, 0.7757], ["O", 0.2027, 0.5535, 0.35], ["O", 0.4486, 0.0653, 0.5028], ["O", 0.4474, 0.5643, 0.7024], ["O", 0.5717, 0.5711, 0.7885], ["Mg", 0.8878, 0.0093, 0.3953], ["Mg", 0.7851, 0.2895, 0.7924], ["Mg", 0.4256, 0.4078, 0.7425], ["O", 0.8335, 0.3599, 0.7196], ["Mg", 0.2742, 0.0122, 0.3034], ["Mg", 0.3608, 0.5148, 0.3656], ["Mg", 0.4389, 0.6477, 0.256], ["Mg", 0.9394, 0.5366, 0.4356], ["O", 0.7801, 0.1767, 0.5224], ["O", 0.5255, 0.7874, 0.307], ["Mg", 0.3135, 0.4084, 0.4629], ["O", 0.2793, 0.0907, 0.4357], ["O", 0.0609, 0.3602, 0.6958], ["Mg", 0.4732, 0.8025, 0.6245], ["Mg", 0.5687, 0.4606, 0.845], ["O", 0.1607, 0.8378, 0.3295], ["Mg", 0.8773, 0.1993, 0.7041], ["O", 0.0619, 0.1351, 0.5962], ["O", 0.2706, 0.4088, 0.6283], ["O", 0.3394, 0.0498, 0.7601], ["O", 0.1169, 0.2264, 0.7997], ["Mg", 0.5925, 0.3703, 0.592], ["Mg", 0.1256, 0.2326, 0.6667], ["O", 0.4951, 0.963, 0.5891], ["O", 0.896, 0.4357, 0.3695], ["O", 0.6032, 0.1145, 0.7965], ["O", 0.5319, 0.1033, 0.686], ["O", 0.2449, 0.7619, 0.8362], ["Mg", 0.142, 0.0572, 0.4896], ["Mg", 0.4676, 0.5329, 0.6319], ["Mg", 0.0892, 0.4895, 0.5148], ["O", 0.8956, 0.6396, 0.7865], ["O", 0.9949, 0.3887, 0.5786], ["O", 0.5587, 0.2091, 0.4167], ["O", 0.9736, 0.4486, 0.8101], ["O", 0.1524, 0.0604, 0.258], ["O", 0.0064, 0.3945, 0.4524], ["O", 0.7173, 0.5652, 0.8908], ["Mg", 0.1654, 0.7485, 0.6662], ["O", 0.6187, 0.6519, 0.2485], ["O", 0.9548, 0.0697, 0.6976], ["O", 0.2724, 0.2248, 0.7079], ["O", 0.8288, 0.967, 0.3021], ["Mg", 0.8863, 0.7974, 0.7691], ["O", 0.5055, 0.8362, 0.7634], ["Mg", 0.707, 0.5196, 0.7582], ["Mg", 0.2521, 0.5123, 0.6932], ["O", 0.3448, 0.2021, 0.332], ["Mg", 0.305, 0.2605, 0.2677], ["O", 0.2332, 0.6797, 0.5305], ["Mg", 0.4008, 0.014, 0.4287], ["Mg", 0.121, 0.5576, 0.857], ["O", 0.5517, 0.3455, 0.724], ["O", 0.7511, 0.2217, 0.236], ["Mg", 0.9376, 0.4243, 0.6465], ["Mg", 0.1728, 0.8657, 0.7834], ["O", 0.3914, 0.3099, 0.8156], ["Hf", 0.6928, 0.7726, 0.3254], ["O", 0.2622, 0.6192, 0.2347], ["Mg", 0.6328, 0.1169, 0.6232], ["O", 0.9309, 0.5538, 0.5114], ["Mg", 0.9571, 0.0597, 0.7739], ["O", 0.769, 0.8816, 0.7812], ["O", 0.9977, 0.582, 0.9003], ["Mg", 0.9122, 0.183, 0.5758], ["O", 0.4347, 0.0318, 0.2722], ["O", 0.5636, 0.5696, 0.3488], ["Hf", 0.4655, 0.2471, 0.4813], ["Mg", 0.0802, 0.9597, 0.5998], ["O", 0.469, 0.6619, 0.5792], ["Mg", 0.8149, 0.3628, 0.5453], ["O", 0.151, 0.9247, 0.5371], ["O", 0.6448, 0.5549, 0.6113], ["Mg", 0.2091, 0.1639, 0.3847], ["Mg", 0.7587, 0.8875, 0.4942], ["Mg", 0.5034, 0.9444, 0.3202], ["Mg", 0.5882, 0.0156, 0.5224], ["O", 0.5702, 0.8653, 0.4848], ["Mg", 0.9837, 0.5633, 0.7438], ["Mg", 0.7645, 0.5625, 0.4961], ["O", 0.2304, 0.4799, 0.8837], ["Mg", 0.1136, 0.7462, 0.506], ["O", 0.699, 0.6895, 0.4985], ["O", 0.4861, 0.3064, 0.239], ["Hf", 0.5876, 0.2188, 0.2706], ["Mg", 0.6137, 0.6049, 0.4278], ["Mg", 0.2654, 0.3861, 0.8287], ["Hf", 0.3601, 0.1236, 0.6783], ["O", 0.2831, 0.6722, 0.6497], ["Mg", 0.2222, 0.141, 0.7793], ["O", 0.4741, 0.3963, 0.4353], ["Hf", 0.0417, 0.3719, 0.3767], ["Mg", 0.22, 0.7343, 0.3713], ["O", 0.4252, 0.2038, 0.6104], ["Mg", 0.984, 0.9358, 0.301], ["Mg", 0.854, 0.5345, 0.8494], ["O", 0.8674, 0.1745, 0.3914], ["O", 0.0175, 0.3025, 0.3033], ["O", 0.4122, 0.8795, 0.3867], ["Mg", 0.6662, 0.3004, 0.6884], ["O", 0.9051, 0.8341, 0.6257], ["Mg", 0.4761, 0.9917, 0.7472], ["O", 0.9432, 0.0435, 0.47], ["Mg", 0.9011, 0.1957, 0.4663], ["O", 0.6603, 0.131, 0.3239], ["H", 0.804, 0.2766, 0.2083], ["H", 0.1396, 0.0324, 0.223], ["H", 0.6784, 0.6821, 0.2199], ["H", 0.2388, 0.6891, 0.2347], ["H", 0.7393, 0.6495, 0.9063], ["H", 0.3022, 0.8103, 0.8643], ["H", 0.2188, 0.4512, 0.9183], ["H", 0.0215, 0.659, 0.9213]]}, "definitions": "The barrier for holes is the channel's valence edge less the insulator's, and that for electrons is the insulator's conduction edge less the channel's. By our own rule, the glass's valence edge passes over one filled level for every 20 anions, which in oxides usually puts it 0.2 to 0.7 eV under the highest, and with nitrogen can put it further. Its conduction edge passes over up to as many empty levels that are spread over fewer than ten atoms.", "run_times": ["r²SCAN and HSE06 on the channel in our DFT code, 2 runs (3 to 12 atoms): 24 to 45 s each on 16 vCPUs (AMD EPYC, Intel Xeon).", "melt, quench and vibrations of the glass with PET-MAD, 6 runs (126 atoms): 3,063 to 3,180 s each on 4 vCPUs (AMD EPYC).", "r²SCAN relaxation of the glass in our DFT code, 6 runs (126 atoms): 109 to 370 s each on 16 vCPUs (AMD EPYC, Intel Xeon).", "levels of the glass in our DFT code, once with HSE06 and twice with dielectric-dependent PBE0, 6 runs (126 atoms): 371 to 721 s each on 16 vCPUs (AMD EPYC).", "melt and quench of the film with PET-MAD, 16 runs (161 atoms): 1,849 to 4,138 s each on 4 vCPUs (AMD EPYC, Intel Xeon).", "relaxation of the sheet on the film with PET-MAD and D3, 16 runs (197 atoms): 452 to 980 s each on 4 vCPUs (AMD EPYC).", "r²SCAN+rVV10 relaxation of the stack in our DFT code, 16 runs (197 atoms): 108 to 332 s each on 16 vCPUs (AMD EPYC, Intel Xeon)."]}